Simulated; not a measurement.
{"formula": "Mg3Mn3O4(BO3)2", "space_group": "P1", "property": "band gap", "method": {"name": "HSE06, without phonons or spin–orbit coupling", "program": "dft", "known_error": "In our tests on 44 magnetic insulators of 3d metals, HSE06 missed the measured gap, mostly an edge of absorption, by 0.7 eV on average, and was usually too wide."}, "notes": ["Coordinates of k are in the reciprocal axes of the conventional cell.", "The remaining notes are on the crystal's structure and ground state.", "The crystal's structure is within 0.1 Å of space group P-1.", "r²SCAN+U can choose the wrong magnetic order, or give one to a crystal that really has none.", "With a U, an order of the d orbitals can distort a crystal far more than it really does."], "structure": {"cell": {"a": 5.485, "b": 6.008, "c": 10.708, "alpha": 90.37, "beta": 95.8, "gamma": 92.16}, "sites": [["Mg", "1a", 0, 0, 0], ["Mg", "1a", 0.0001, 0.5, 0.0006], ["Mg", "1a", 0.2015, 0.7557, 0.7771], ["Mg", "1a", 0.4967, 0.7464, 0.5022], ["Mg", "1a", 0.503, 0.2467, 0.4983], ["Mg", "1a", 0.7978, 0.246, 0.2232], ["Mn", "1a", 0.0002, 0.4961, 0.5012], ["Mn", "1a", 0.2018, 0.2554, 0.7711], ["Mn", "1a", 0.4995, 0.4992, 0.9997], ["Mn", "1a", 0.5002, 0.9996, 0.0002], ["Mn", "1a", 0.8, 0.7475, 0.2299], ["Mn", "1a", 0.9996, 0.9963, 0.4992], ["B", "1a", 0.3004, 0.999, 0.2591], ["B", "1a", 0.3009, 0.4901, 0.259], ["B", "1a", 0.6991, 0.9991, 0.7411], ["B", "1a", 0.7, 0.508, 0.7416], ["O", "1a", 0.0687, 0.0084, 0.1961], ["O", "1a", 0.0687, 0.4927, 0.1961], ["O", "1a", 0.1746, 0.7491, 0.5895], ["O", "1a", 0.1764, 0.2488, 0.5821], ["O", "1a", 0.2509, 0.2699, 0.975], ["O", "1a", 0.2508, 0.7706, 0.9741], ["O", "1a", 0.3335, 0.991, 0.3874], ["O", "1a", 0.3351, 0.4939, 0.3874], ["O", "1a", 0.4922, 0.0025, 0.8077], ["O", "1a", 0.4934, 0.5182, 0.8078], ["O", "1a", 0.507, 0.9991, 0.1927], ["O", "1a", 0.5076, 0.4838, 0.1924], ["O", "1a", 0.6655, 0.0021, 0.6127], ["O", "1a", 0.6655, 0.4992, 0.6133], ["O", "1a", 0.7483, 0.7289, 0.0265], ["O", "1a", 0.7491, 0.2291, 0.0261], ["O", "1a", 0.8232, 0.7425, 0.4183], ["O", "1a", 0.8252, 0.2443, 0.4109], ["O", "1a", 0.9307, 0.9912, 0.8041], ["O", "1a", 0.9321, 0.5069, 0.8047]], "relaxed_in": "r²SCAN+U (U = 1.7 eV on Mn)", "starting_structure": "a calculated one from the Materials Project"}, "values": {"band_gap_eV": 2.04, "gap_type": "direct", "valence_top_at": "zone-boundary point k = (0.5, −0.5, 0)", "conduction_bottom_at": "zone-boundary point k = (0.5, −0.5, 0)", "least_direct_gap_eV": 2.04, "sizes_of_the_largest_moments_within_atomic_spheres_μB": {"Mn": 4.09}}, "ground_state": {"method": "r²SCAN+U", "program": "dft", "energy_above_hull_meV_per_atom": 10, "band_gap_eV": 0.84, "magnetic_order": "ferrimagnetic"}, "notes_on_the_results": {"notes": ["Both edges belong to the spin of the positive moments.", "The valence bands are as high at the zone-boundary point k = (−0.5, 0.5, 0.5), to within 0.01 eV.", "The remaining notes are on the crystal's structure and ground state.", "The crystal's relaxation began in space group P2_1/m with 36 atoms in the primitive cell, and didn't keep that symmetry.", "Its opposed Mn moments are equal, as in an antiferromagnet, and it counts as ferrimagnetic only because no symmetry relates their sites."]}, "run_times": {"this_property": ["HSE06 single point with band energies (36 atoms, 24 k-points, bands at 4 k-points, spin-polarised): 2.0 min on 16 vCPUs (AMD EPYC)."]}}